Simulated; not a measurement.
{"material": "amorphous Ti₀.₈Al₀.₂O₁.₆₃N₀.₁₈ on GaN", "family": "amorphous insulators on GaN and silicon carbide", "design": {"channel": "GaN", "host": "Ti", "guest": "Al", "share": 0.2, "nitrogen": 0.1}, "what": "one periodic stack of amorphous Ti₀.₈Al₀.₂O₁.₆₃N₀.₁₈ and GaN(0001), with two interfaces", "formula": "Al8Ga120Ti32H18N128O73", "method": "Quenched from the melt with the learned potential PET-MAD, and partly relaxed in r²SCAN with the channel's inner planes held. The barriers use this stack's line-up, HSE06 edges for the channel, and dielectric-dependent PBE0 edges for the vibrating glass. The channel is two mirrored halves, whose backs are capped with hydrogen and face each other across a gap.", "check_against_measurements": {"summary": "Barriers for holes were compared with 18 photoemission values from three groups, mostly of simple oxides on GaN. A change of insulator within one group's values was 0.63 eV off, against 1.03 eV for predicting no change, but among the metal oxides alone it was hardly better than predicting no change. Barriers for electrons failed the same check (1.6 eV off, no better than no change), and oxynitrides, the interface's own dipole and the other properties are unchecked.", "properties": {"barrier for holes": {"bar": "missed, with an error in a change of 0.63 eV, where 0.5 was allowed and predicting no change gives 1.03", "least_change_taken_as_resolved": "0.65 eV"}}, "failed": {"barrier for electrons": "an error in a change of 1.63 eV, against a bar of 0.50 and 1.60 for predicting no change"}}, "known_limit": "Against 12 measured cases on GaN and SiC, ten of this method's conduction edges were within about 0.8 eV, as often high as low. MgO's was about 3 eV too low, and that of an oxide of Al and Ti 1.5 eV too high. So a change in the barrier for electrons between insulators was no better than predicting none.", "caveats": ["By our own rule, a cell is partly crystallised if its cations' strongest Bragg peak is over half a perfect crystal's. Glassy ones have 0.15 to 0.4 of it, and some lie between.", "The hybrid's gaps of these glasses can miss those of real films by about 2 eV either way. Silica's is 9.9 eV against a measured 8.9 (Afanas'ev and Stesmans, 2000), and MgO's barriers on GaN are 2.3 eV for holes and 0.1 for electrons, against a measured 1.2 and 2.8 (Supardan and colleagues, 2019)."], "why_null": "On GaN, this method put the conduction edge about 3 eV too low for MgO, and 1.5 eV too high for an oxide of Al and Ti, so it gives no barrier for electrons for insulators like those.", "against_photoemission": "This very pair wasn't compared. In the check's TiO₂ on GaN, the insulator's conduction edge over the channel's valence edge is 0.53 eV above one group's measured value, and the barrier for holes is 0.34 eV above one group's measured value. Nitrogen moves the valence edge, and this design may miss by another amount.", "quench_ps": 13.8, "partly_crystallised": false, "strongest_bragg_peak_of_the_cations": 0.321, "barriers_ev": {"electrons": null, "holes": 0.542}, "r2scan_gap_at_one_k_point_ev": 2.247, "largest_force_left_ev_angstrom": 0.101, "structure_from_learned_potential": {"lattice_angstrom": [[9.567, 5.524, 0.0], [-9.567, 5.524, 0.0], [0.0, 0.0, 44.894]], "sites_fractional": [["Ga", 0.0025, 0.5005, 0.6259], ["Ga", 0.1678, 0.8319, 0.624], ["Ga", 0.0083, 0.0055, 0.6277], ["Ga", 0.1672, 0.3371, 0.6225], ["Ga", 0.3368, 0.6681, 0.6236], ["Ga", 0.3363, 0.1667, 0.6249], ["Ga", 0.5008, 0.5001, 0.6242], ["Ga", 0.6689, 0.8314, 0.6243], ["Ga", 0.5039, 0.9994, 0.622], ["Ga", 0.6667, 0.3331, 0.6259], ["Ga", 0.8371, 0.6676, 0.6253], ["Ga", 0.841, 0.1729, 0.627], ["N", 0.1683, 0.6661, 0.6106], ["N", 0.3338, 0.9994, 0.6101], ["N", 0.1711, 0.1702, 0.6108], ["N", 0.3372, 0.502, 0.6094], ["N", 0.5045, 0.8326, 0.6092], ["N", 0.5008, 0.3333, 0.6105], ["N", 0.6708, 0.6653, 0.6107], ["N", 0.8381, 0.0013, 0.6128], ["N", 0.6714, 0.1691, 0.6114], ["N", 0.8351, 0.5001, 0.6117], ["N", 0.0016, 0.8355, 0.6115], ["N", 0.0019, 0.3385, 0.6094], ["Ga", 0.1665, 0.666, 0.5671], ["Ga", 0.333, 0.0, 0.5668], ["Ga", 0.1672, 0.1667, 0.5673], ["Ga", 0.334, 0.5002, 0.5665], ["Ga", 0.5006, 0.8328, 0.5664], ["Ga", 0.5, 0.3331, 0.5672], ["Ga", 0.6673, 0.6663, 0.5671], ["Ga", 0.8346, 0.0008, 0.5683], ["Ga", 0.6684, 0.1678, 0.5676], ["Ga", 0.8336, 0.4998, 0.5677], ["Ga", 1.0, 0.8341, 0.5676], ["Ga", 0.9997, 0.3342, 0.5668], ["N", 0.0, 0.5, 0.5529], ["N", 0.1667, 0.8333, 0.5529], ["N", 0.0, 0.0, 0.5529], ["N", 0.1667, 0.3333, 0.5529], ["N", 0.3333, 0.6667, 0.5529], ["N", 0.3333, 0.1667, 0.5529], ["N", 0.5, 0.5, 0.5529], ["N", 0.6667, 0.8333, 0.5529], ["N", 0.5, 0.0, 0.5529], ["N", 0.6667, 0.3333, 0.5529], ["N", 0.8333, 0.6667, 0.5529], ["N", 0.8333, 0.1667, 0.5529], ["Ga", 0.0, 0.5, 0.5093], ["Ga", 0.1667, 0.8333, 0.5093], ["Ga", 0.0, 0.0, 0.5093], ["Ga", 0.1667, 0.3333, 0.5093], ["Ga", 0.3333, 0.6667, 0.5093], ["Ga", 0.3333, 0.1667, 0.5093], ["Ga", 0.5, 0.5, 0.5093], ["Ga", 0.6667, 0.8333, 0.5093], ["Ga", 0.5, 0.0, 0.5093], ["Ga", 0.6667, 0.3333, 0.5093], ["Ga", 0.8333, 0.6667, 0.5093], ["Ga", 0.8333, 0.1667, 0.5093], ["N", 0.1667, 0.6667, 0.495], ["N", 0.3333, 1.0, 0.495], ["N", 0.1667, 0.1667, 0.495], ["N", 0.3333, 0.5, 0.495], ["N", 0.5, 0.8333, 0.495], ["N", 0.5, 0.3333, 0.495], ["N", 0.6667, 0.6667, 0.495], ["N", 0.8333, 1.0, 0.495], ["N", 0.6667, 0.1667, 0.495], ["N", 0.8333, 0.5, 0.495], ["N", 0.0, 0.8333, 0.495], ["N", 1.0, 0.3333, 0.495], ["Ga", 0.1667, 0.6667, 0.4514], ["Ga", 0.3333, 1.0, 0.4514], ["Ga", 0.1667, 0.1667, 0.4514], ["Ga", 0.3333, 0.5, 0.4514], ["Ga", 0.5, 0.8333, 0.4514], ["Ga", 0.5, 0.3333, 0.4514], ["Ga", 0.6667, 0.6667, 0.4514], ["Ga", 0.8333, 1.0, 0.4514], ["Ga", 0.6667, 0.1667, 0.4514], ["Ga", 0.8333, 0.5, 0.4514], ["Ga", 0.0, 0.8333, 0.4514], ["Ga", 1.0, 0.3333, 0.4514], ["N", 0.0, 0.5, 0.4372], ["N", 0.1667, 0.8333, 0.4372], ["N", 0.0, 0.0, 0.4372], ["N", 0.1667, 0.3333, 0.4372], ["N", 0.3333, 0.6667, 0.4372], ["N", 0.3333, 0.1667, 0.4372], ["N", 0.5, 0.5, 0.4372], ["N", 0.6667, 0.8333, 0.4372], ["N", 0.5, 0.0, 0.4372], ["N", 0.6667, 0.3333, 0.4372], ["N", 0.8333, 0.6667, 0.4372], ["N", 0.8333, 0.1667, 0.4372], ["Ga", 0.0, 0.5, 0.3936], ["Ga", 0.1667, 0.8333, 0.3936], ["Ga", 0.0, 0.0, 0.3936], ["Ga", 0.1667, 0.3333, 0.3936], ["Ga", 0.3333, 0.6667, 0.3936], ["Ga", 0.3333, 0.1667, 0.3936], ["Ga", 0.5, 0.5, 0.3936], ["Ga", 0.6667, 0.8333, 0.3936], ["Ga", 0.5, 0.0, 0.3936], ["Ga", 0.6667, 0.3333, 0.3936], ["Ga", 0.8333, 0.6667, 0.3936], ["Ga", 0.8333, 0.1667, 0.3936], ["N", 0.1667, 0.6667, 0.3793], ["N", 0.3333, 1.0, 0.3793], ["N", 0.1667, 0.1667, 0.3793], ["N", 0.3333, 0.5, 0.3793], ["N", 0.5, 0.8333, 0.3793], ["N", 0.5, 0.3333, 0.3793], ["N", 0.6667, 0.6667, 0.3793], ["N", 0.8333, 1.0, 0.3793], ["N", 0.6667, 0.1667, 0.3793], ["N", 0.8333, 0.5, 0.3793], ["N", 0.0, 0.8333, 0.3793], ["N", 1.0, 0.3333, 0.3793], ["H", 0.3333, 1.0, 0.3566], ["H", 0.1667, 0.1667, 0.3566], ["H", 0.3333, 0.5, 0.3566], ["H", 0.5, 0.8333, 0.3566], ["H", 0.6667, 0.6667, 0.3566], ["H", 0.6667, 0.1667, 0.3566], ["H", 0.8333, 0.5, 0.3566], ["H", 0.0, 0.8333, 0.3566], ["H", 1.0, 0.3333, 0.3566], ["Ga", 0.9978, 0.5092, 0.9977], ["Ga", 0.1677, 0.8338, 0.0009], ["Ga", 0.9998, 0.9993, 0.0004], ["Ga", 0.167, 0.3286, 0.9984], ["Ga", 0.3304, 0.6644, 0.0023], ["Ga", 0.3325, 0.1636, 0.9998], ["Ga", 0.4966, 0.4973, 0.0005], ["Ga", 0.6633, 0.8292, 0.0016], ["Ga", 0.4995, 0.9959, 0.0007], ["Ga", 0.6661, 0.3321, 0.0011], ["Ga", 0.8257, 0.6628, 0.001], ["Ga", 0.8286, 0.1667, 0.9975], ["N", 0.1641, 0.666, 0.0152], ["N", 0.3344, 1.0, 0.015], ["N", 0.1667, 0.165, 0.0147], ["N", 0.3294, 0.4957, 0.0144], ["N", 0.4977, 0.83, 0.0154], ["N", 0.4979, 0.3315, 0.0137], ["N", 0.6605, 0.6633, 0.0161], ["N", 0.832, 0.001, 0.013], ["N", 0.6655, 0.1641, 0.0145], ["N", 0.8317, 0.4987, 0.0149], ["N", 0.9975, 0.8308, 0.0135], ["N", 0.9997, 0.3367, 0.0103], ["Ga", 0.1657, 0.6662, 0.0581], ["Ga", 0.3338, 0.0002, 0.058], ["Ga", 0.1672, 0.1669, 0.0578], ["Ga", 0.3329, 0.499, 0.0579], ["Ga", 0.4998, 0.8331, 0.0584], ["Ga", 0.4997, 0.333, 0.0576], ["Ga", 0.6657, 0.6661, 0.0586], ["Ga", 0.8333, 0.0007, 0.0573], ["Ga", 0.6669, 0.1661, 0.0577], ["Ga", 0.8338, 0.4999, 0.0579], ["Ga", 0.9998, 0.833, 0.0576], ["Ga", 0.0001, 0.3343, 0.0562], ["N", 0.0, 0.5, 0.0721], ["N", 0.1667, 0.8333, 0.0721], ["N", 0.0, 0.0, 0.0721], ["N", 0.1667, 0.3333, 0.0721], ["N", 0.3333, 0.6667, 0.0721], ["N", 0.3333, 0.1667, 0.0721], ["N", 0.5, 0.5, 0.0721], ["N", 0.6667, 0.8333, 0.0721], ["N", 0.5, 0.0, 0.0721], ["N", 0.6667, 0.3333, 0.0721], ["N", 0.8333, 0.6667, 0.0721], ["N", 0.8333, 0.1667, 0.0721], ["Ga", 0.0, 0.5, 0.1157], ["Ga", 0.1667, 0.8333, 0.1157], ["Ga", 0.0, 0.0, 0.1157], ["Ga", 0.1667, 0.3333, 0.1157], ["Ga", 0.3333, 0.6667, 0.1157], ["Ga", 0.3333, 0.1667, 0.1157], ["Ga", 0.5, 0.5, 0.1157], ["Ga", 0.6667, 0.8333, 0.1157], ["Ga", 0.5, 0.0, 0.1157], ["Ga", 0.6667, 0.3333, 0.1157], ["Ga", 0.8333, 0.6667, 0.1157], ["Ga", 0.8333, 0.1667, 0.1157], ["N", 0.1667, 0.6667, 0.13], ["N", 0.3333, 1.0, 0.13], ["N", 0.1667, 0.1667, 0.13], ["N", 0.3333, 0.5, 0.13], ["N", 0.5, 0.8333, 0.13], ["N", 0.5, 0.3333, 0.13], ["N", 0.6667, 0.6667, 0.13], ["N", 0.8333, 1.0, 0.13], ["N", 0.6667, 0.1667, 0.13], ["N", 0.8333, 0.5, 0.13], ["N", 0.0, 0.8333, 0.13], ["N", 1.0, 0.3333, 0.13], ["Ga", 0.1667, 0.6667, 0.1736], ["Ga", 0.3333, 1.0, 0.1736], ["Ga", 0.1667, 0.1667, 0.1736], ["Ga", 0.3333, 0.5, 0.1736], ["Ga", 0.5, 0.8333, 0.1736], ["Ga", 0.5, 0.3333, 0.1736], ["Ga", 0.6667, 0.6667, 0.1736], ["Ga", 0.8333, 1.0, 0.1736], ["Ga", 0.6667, 0.1667, 0.1736], ["Ga", 0.8333, 0.5, 0.1736], ["Ga", 0.0, 0.8333, 0.1736], ["Ga", 1.0, 0.3333, 0.1736], ["N", 0.0, 0.5, 0.1878], ["N", 0.1667, 0.8333, 0.1878], ["N", 0.0, 0.0, 0.1878], ["N", 0.1667, 0.3333, 0.1878], ["N", 0.3333, 0.6667, 0.1878], ["N", 0.3333, 0.1667, 0.1878], ["N", 0.5, 0.5, 0.1878], ["N", 0.6667, 0.8333, 0.1878], ["N", 0.5, 0.0, 0.1878], ["N", 0.6667, 0.3333, 0.1878], ["N", 0.8333, 0.6667, 0.1878], ["N", 0.8333, 0.1667, 0.1878], ["Ga", 0.0, 0.5, 0.2314], ["Ga", 0.1667, 0.8333, 0.2314], ["Ga", 0.0, 0.0, 0.2314], ["Ga", 0.1667, 0.3333, 0.2314], ["Ga", 0.3333, 0.6667, 0.2314], ["Ga", 0.3333, 0.1667, 0.2314], ["Ga", 0.5, 0.5, 0.2314], ["Ga", 0.6667, 0.8333, 0.2314], ["Ga", 0.5, 0.0, 0.2314], ["Ga", 0.6667, 0.3333, 0.2314], ["Ga", 0.8333, 0.6667, 0.2314], ["Ga", 0.8333, 0.1667, 0.2314], ["N", 0.1667, 0.6667, 0.2457], ["N", 0.3333, 1.0, 0.2457], ["N", 0.1667, 0.1667, 0.2457], ["N", 0.3333, 0.5, 0.2457], ["N", 0.5, 0.8333, 0.2457], ["N", 0.5, 0.3333, 0.2457], ["N", 0.6667, 0.6667, 0.2457], ["N", 0.8333, 1.0, 0.2457], ["N", 0.6667, 0.1667, 0.2457], ["N", 0.8333, 0.5, 0.2457], ["N", 0.0, 0.8333, 0.2457], ["N", 1.0, 0.3333, 0.2457], ["H", 0.3333, 1.0, 0.2684], ["H", 0.1667, 0.1667, 0.2684], ["H", 0.3333, 0.5, 0.2684], ["H", 0.5, 0.8333, 0.2684], ["H", 0.6667, 0.6667, 0.2684], ["H", 0.6667, 0.1667, 0.2684], ["H", 0.8333, 0.5, 0.2684], ["H", 0.0, 0.8333, 0.2684], ["H", 1.0, 0.3333, 0.2684], ["N", 0.349, 0.7639, 0.7623], ["Ti", 0.7599, 0.3811, 0.7233], ["O", 0.2074, 0.1586, 0.7471], ["O", 0.8305, 0.3336, 0.8282], ["O", 0.3336, 0.4735, 0.7617], ["O", 0.8671, 0.0176, 0.7583], ["O", 0.028, 0.1151, 0.9071], ["O", 0.17, 0.8264, 0.6659], ["O", 0.0654, 0.0321, 0.6669], ["O", 0.1143, 0.7486, 0.7266], ["O", 0.0688, 0.6534, 0.8987], ["O", 0.4742, 0.492, 0.9582], ["O", 0.0925, 0.2624, 0.7749], ["Ti", 0.856, 0.0906, 0.9218], ["O", 0.1865, 0.8872, 0.8481], ["Ti", 0.5297, 0.8454, 0.9323], ["O", 0.6665, 0.9674, 0.7091], ["O", 0.3497, 0.661, 0.6646], ["Ti", 0.153, 0.1232, 0.9333], ["O", 0.6413, 0.3415, 0.6662], ["O", 0.1992, 0.3115, 0.9575], ["Ti", 0.3118, 0.4726, 0.933], ["O", 0.4369, 0.1416, 0.8478], ["O", 0.6383, 0.8008, 0.9607], ["Ti", 0.5061, 0.3286, 0.6913], ["Ti", 0.8008, 0.8974, 0.8367], ["Ti", 0.6797, 0.6553, 0.6895], ["O", 0.171, 0.0362, 0.8038], ["O", 0.4769, 0.9633, 0.6621], ["O", 0.2822, 0.3623, 0.9015], ["O", 0.3977, 0.9181, 0.8104], ["Ti", 0.4817, 0.7295, 0.8494], ["Al", 0.232, 0.4065, 0.8665], ["O", 0.3899, 0.8875, 0.7096], ["Al", 0.7372, 0.6244, 0.8661], ["O", 0.6742, 0.318, 0.9607], ["O", 0.058, 0.392, 0.8654], ["Ti", 0.1792, 0.1206, 0.6977], ["O", 0.8928, 0.57, 0.7221], ["Ti", 0.2871, 0.8846, 0.7406], ["N", 0.525, 0.1299, 0.9116], ["Ti", 0.4914, 0.0439, 0.8733], ["O", 0.6569, 0.9085, 0.8197], ["Ti", 0.0709, 0.8228, 0.8851], ["O", 0.9625, 0.7945, 0.9184], ["O", 0.0543, 0.1868, 0.7122], ["Ti", 0.6514, 0.2983, 0.8338], ["Ti", 0.2142, 0.4138, 0.7969], ["O", 0.1455, 0.4895, 0.9232], ["Ti", 0.0093, 0.6734, 0.6881], ["O", 0.1742, 0.4466, 0.714], ["Ti", 0.2431, 0.712, 0.7979], ["O", 0.8461, 0.6778, 0.6685], ["O", 0.324, 0.1347, 0.9585], ["Ti", 0.0486, 0.8438, 0.8202], ["O", 0.3482, 0.5845, 0.8674], ["O", 0.633, 0.4931, 0.7108], ["O", 0.8124, 0.1676, 0.9556], ["O", 0.8916, 0.0806, 0.8493], ["Al", 0.3338, 0.9736, 0.6809], ["O", 0.2131, 0.0028, 0.9095], ["O", 0.2434, 0.3492, 0.8311], ["O", 0.4655, 0.6627, 0.712], ["Ti", 0.8672, 0.2278, 0.856], ["Ti", 0.361, 0.0119, 0.9355], ["O", 0.8978, 0.8923, 0.8048], ["Al", 0.9774, 0.7088, 0.755], ["O", 0.4675, 0.8726, 0.8658], ["O", 0.4988, 0.9753, 0.9599], ["O", 0.0058, 0.5356, 0.6678], ["N", 0.6833, 0.9498, 0.9105], ["O", 0.343, 0.8339, 0.9168], ["Ti", 0.8733, 0.6157, 0.9315], ["O", 0.534, 0.2272, 0.799], ["O", 0.4939, 0.4986, 0.6661], ["Ti", 0.7881, 0.8036, 0.7599], ["O", 0.7276, 0.3509, 0.7602], ["Ti", 0.7078, 0.2489, 0.9287], ["O", 0.3545, 0.1488, 0.6666], ["N", 0.0928, 0.7503, 0.7901], ["O", 0.6408, 0.7929, 0.6652], ["O", 0.7607, 0.7704, 0.719], ["Ti", 0.7767, 0.0925, 0.7377], ["Al", 0.1999, 0.3199, 0.7378], ["Ti", 0.1956, 0.692, 0.9381], ["O", 0.6544, 0.7212, 0.8541], ["O", 0.0027, 0.5804, 0.9582], ["O", 0.0002, 0.8893, 0.752], ["Al", 0.5575, 0.1831, 0.7608], ["O", 0.0194, 0.0229, 0.9596], ["Al", 0.4283, 0.6527, 0.7508], ["O", 0.6773, 0.458, 0.8492], ["Ti", 0.9996, 0.448, 0.8993], ["O", 0.549, 0.2321, 0.7207], ["O", 0.475, 0.6564, 0.9189], ["Ti", 0.5212, 0.8402, 0.6881], ["Ti", 0.3182, 0.5009, 0.6859], ["O", 0.3721, 0.0461, 0.7653], ["O", 0.2456, 0.0059, 0.7111], ["O", 0.8217, 0.4357, 0.9116], ["Ti", 0.542, 0.8945, 0.787], ["O", 0.3262, 0.3254, 0.7046], ["N", 0.7694, 0.6343, 0.9612], ["Ti", 0.3568, 0.0599, 0.8095], ["O", 0.8624, 0.2789, 0.7199], ["O", 0.706, 0.6005, 0.9055], ["Al", 0.0108, 0.2996, 0.6915], ["O", 0.6657, 0.1535, 0.8584], ["O", 0.2078, 0.8413, 0.9605], ["Ti", 0.0647, 0.0605, 0.771], ["O", 0.3078, 0.645, 0.9611], ["O", 0.4016, 0.6849, 0.8126], ["O", 0.5975, 0.7678, 0.767], ["N", 0.6312, 0.0588, 0.7643], ["N", 0.8605, 0.2415, 0.9], ["O", 0.1353, 0.5201, 0.8005], ["N", 0.9204, 0.7733, 0.8567], ["Ti", 0.6273, 0.6405, 0.9386], ["O", 0.8795, 0.2128, 0.6652], ["O", 0.806, 0.6598, 0.7698], ["O", 0.1666, 0.3687, 0.6628]]}, "structure_after_r2scan": {"lattice_angstrom": [[9.567, 5.524, 0.0], [-9.567, 5.524, 0.0], [0.0, 0.0, 44.894]], "sites_fractional": [["Ga", 0.0029, 0.5014, 0.6258], ["Ga", 0.1686, 0.8324, 0.6242], ["Ga", 0.0092, 0.0058, 0.6277], ["Ga", 0.1676, 0.3376, 0.6228], ["Ga", 0.3372, 0.6684, 0.6237], ["Ga", 0.3371, 0.1671, 0.625], ["Ga", 0.501, 0.5003, 0.6243], ["Ga", 0.6693, 0.832, 0.6245], ["Ga", 0.5045, 0.9999, 0.6223], ["Ga", 0.6674, 0.3339, 0.6261], ["Ga", 0.8375, 0.6682, 0.6254], ["Ga", 0.842, 0.1733, 0.6271], ["N", 0.169, 0.6667, 0.6106], ["N", 0.3346, 0.9999, 0.6102], ["N", 0.1719, 0.1709, 0.6109], ["N", 0.3375, 0.5025, 0.6095], ["N", 0.5049, 0.833, 0.6094], ["N", 0.5016, 0.334, 0.6106], ["N", 0.671, 0.6658, 0.6109], ["N", 0.8389, 0.0016, 0.6128], ["N", 0.672, 0.1697, 0.6115], ["N", 0.8356, 0.501, 0.6117], ["N", 0.0025, 0.8358, 0.6115], ["N", 0.0028, 0.3392, 0.6095], ["Ga", 0.1666, 0.6661, 0.5672], ["Ga", 0.3331, 0.0001, 0.5669], ["Ga", 0.1673, 0.167, 0.5674], ["Ga", 0.334, 0.5003, 0.5667], ["Ga", 0.5006, 0.8329, 0.5665], ["Ga", 0.5001, 0.3333, 0.5673], ["Ga", 0.6673, 0.6664, 0.5672], ["Ga", 0.8347, 0.0009, 0.5684], ["Ga", 0.6684, 0.1679, 0.5677], ["Ga", 0.8336, 0.5, 0.5678], ["Ga", 0.0, 0.8341, 0.5677], ["Ga", 0.9999, 0.3343, 0.5669], ["N", 0.0, 0.5, 0.5529], ["N", 0.1667, 0.8333, 0.5529], ["N", 0.0, 0.0, 0.5529], ["N", 0.1667, 0.3333, 0.5529], ["N", 0.3333, 0.6667, 0.5529], ["N", 0.3333, 0.1667, 0.5529], ["N", 0.5, 0.5, 0.5529], ["N", 0.6667, 0.8333, 0.5529], ["N", 0.5, 0.0, 0.5529], ["N", 0.6667, 0.3333, 0.5529], ["N", 0.8333, 0.6667, 0.5529], ["N", 0.8333, 0.1667, 0.5529], ["Ga", 0.0, 0.5, 0.5093], ["Ga", 0.1667, 0.8333, 0.5093], ["Ga", 0.0, 0.0, 0.5093], ["Ga", 0.1667, 0.3333, 0.5093], ["Ga", 0.3333, 0.6667, 0.5093], ["Ga", 0.3333, 0.1667, 0.5093], ["Ga", 0.5, 0.5, 0.5093], ["Ga", 0.6667, 0.8333, 0.5093], ["Ga", 0.5, 0.0, 0.5093], ["Ga", 0.6667, 0.3333, 0.5093], ["Ga", 0.8333, 0.6667, 0.5093], ["Ga", 0.8333, 0.1667, 0.5093], ["N", 0.1667, 0.6667, 0.495], ["N", 0.3333, 1.0, 0.495], ["N", 0.1667, 0.1667, 0.495], ["N", 0.3333, 0.5, 0.495], ["N", 0.5, 0.8333, 0.495], ["N", 0.5, 0.3333, 0.495], ["N", 0.6667, 0.6667, 0.495], ["N", 0.8333, 1.0, 0.495], ["N", 0.6667, 0.1667, 0.495], ["N", 0.8333, 0.5, 0.495], ["N", 0.0, 0.8333, 0.495], ["N", 1.0, 0.3333, 0.495], ["Ga", 0.1667, 0.6667, 0.4514], ["Ga", 0.3333, 1.0, 0.4514], ["Ga", 0.1667, 0.1667, 0.4514], ["Ga", 0.3333, 0.5, 0.4514], ["Ga", 0.5, 0.8333, 0.4514], ["Ga", 0.5, 0.3333, 0.4514], ["Ga", 0.6667, 0.6667, 0.4514], ["Ga", 0.8333, 1.0, 0.4514], ["Ga", 0.6667, 0.1667, 0.4514], ["Ga", 0.8333, 0.5, 0.4514], ["Ga", 0.0, 0.8333, 0.4514], ["Ga", 1.0, 0.3333, 0.4514], ["N", 0.0, 0.5, 0.4372], ["N", 0.1667, 0.8333, 0.4372], ["N", 0.0, 0.0, 0.4372], ["N", 0.1667, 0.3333, 0.4372], ["N", 0.3333, 0.6667, 0.4372], ["N", 0.3333, 0.1667, 0.4372], ["N", 0.5, 0.5, 0.4372], ["N", 0.6667, 0.8333, 0.4372], ["N", 0.5, 0.0, 0.4372], ["N", 0.6667, 0.3333, 0.4372], ["N", 0.8333, 0.6667, 0.4372], ["N", 0.8333, 0.1667, 0.4372], ["Ga", 0.0, 0.5, 0.3936], ["Ga", 0.1667, 0.8333, 0.3936], ["Ga", 0.0, 0.0, 0.3936], ["Ga", 0.1667, 0.3333, 0.3936], ["Ga", 0.3333, 0.6667, 0.3936], ["Ga", 0.3333, 0.1667, 0.3936], ["Ga", 0.5, 0.5, 0.3936], ["Ga", 0.6667, 0.8333, 0.3936], ["Ga", 0.5, 0.0, 0.3936], ["Ga", 0.6667, 0.3333, 0.3936], ["Ga", 0.8333, 0.6667, 0.3936], ["Ga", 0.8333, 0.1667, 0.3936], ["N", 0.1667, 0.6667, 0.3793], ["N", 0.3333, 1.0, 0.3793], ["N", 0.1667, 0.1667, 0.3793], ["N", 0.3333, 0.5, 0.3793], ["N", 0.5, 0.8333, 0.3793], ["N", 0.5, 0.3333, 0.3793], ["N", 0.6667, 0.6667, 0.3793], ["N", 0.8333, 1.0, 0.3793], ["N", 0.6667, 0.1667, 0.3793], ["N", 0.8333, 0.5, 0.3793], ["N", 0.0, 0.8333, 0.3793], ["N", 1.0, 0.3333, 0.3793], ["H", 0.3333, 1.0, 0.3566], ["H", 0.1667, 0.1667, 0.3566], ["H", 0.3333, 0.5, 0.3566], ["H", 0.5, 0.8333, 0.3566], ["H", 0.6667, 0.6667, 0.3566], ["H", 0.6667, 0.1667, 0.3566], ["H", 0.8333, 0.5, 0.3566], ["H", 0.0, 0.8333, 0.3566], ["H", 1.0, 0.3333, 0.3566], ["Ga", 0.9964, 0.5091, 0.9977], ["Ga", 0.1668, 0.8338, 0.001], ["Ga", 0.9966, 0.0005, 0.9997], ["Ga", 0.1667, 0.3291, 0.998], ["Ga", 0.3291, 0.6638, 0.0021], ["Ga", 0.3311, 0.1633, 1.0], ["Ga", 0.4957, 0.4977, 0.0001], ["Ga", 0.6609, 0.8291, 0.0018], ["Ga", 0.4987, 0.996, 0.0006], ["Ga", 0.6646, 0.3316, 0.0007], ["Ga", 0.8246, 0.6629, 0.0009], ["Ga", 0.8279, 0.1674, 0.9978], ["N", 0.1632, 0.666, 0.0151], ["N", 0.3338, 0.9999, 0.015], ["N", 0.1648, 0.1645, 0.0143], ["N", 0.3287, 0.4956, 0.0143], ["N", 0.4955, 0.8298, 0.0155], ["N", 0.4968, 0.3318, 0.0135], ["N", 0.6593, 0.6632, 0.016], ["N", 0.8296, 0.0007, 0.0133], ["N", 0.6643, 0.1643, 0.0146], ["N", 0.8301, 0.4985, 0.0148], ["N", 0.9966, 0.8327, 0.0131], ["N", 0.9997, 0.337, 0.0105], ["Ga", 0.1657, 0.6662, 0.0581], ["Ga", 0.3339, 0.0003, 0.058], ["Ga", 0.1668, 0.1668, 0.0576], ["Ga", 0.3327, 0.499, 0.0577], ["Ga", 0.4994, 0.8331, 0.0584], ["Ga", 0.4996, 0.3332, 0.0575], ["Ga", 0.6655, 0.6659, 0.0585], ["Ga", 0.833, 0.0007, 0.0573], ["Ga", 0.6666, 0.1662, 0.0577], ["Ga", 0.8334, 0.4997, 0.0578], ["Ga", 0.9996, 0.8335, 0.0573], ["Ga", 0.0003, 0.3345, 0.0561], ["N", 0.0, 0.5, 0.0721], ["N", 0.1667, 0.8333, 0.0721], ["N", 0.0, 0.0, 0.0721], ["N", 0.1667, 0.3333, 0.0721], ["N", 0.3333, 0.6667, 0.0721], ["N", 0.3333, 0.1667, 0.0721], ["N", 0.5, 0.5, 0.0721], ["N", 0.6667, 0.8333, 0.0721], ["N", 0.5, 0.0, 0.0721], ["N", 0.6667, 0.3333, 0.0721], ["N", 0.8333, 0.6667, 0.0721], ["N", 0.8333, 0.1667, 0.0721], ["Ga", 0.0, 0.5, 0.1157], ["Ga", 0.1667, 0.8333, 0.1157], ["Ga", 0.0, 0.0, 0.1157], ["Ga", 0.1667, 0.3333, 0.1157], ["Ga", 0.3333, 0.6667, 0.1157], ["Ga", 0.3333, 0.1667, 0.1157], ["Ga", 0.5, 0.5, 0.1157], ["Ga", 0.6667, 0.8333, 0.1157], ["Ga", 0.5, 0.0, 0.1157], ["Ga", 0.6667, 0.3333, 0.1157], ["Ga", 0.8333, 0.6667, 0.1157], ["Ga", 0.8333, 0.1667, 0.1157], ["N", 0.1667, 0.6667, 0.13], ["N", 0.3333, 1.0, 0.13], ["N", 0.1667, 0.1667, 0.13], ["N", 0.3333, 0.5, 0.13], ["N", 0.5, 0.8333, 0.13], ["N", 0.5, 0.3333, 0.13], ["N", 0.6667, 0.6667, 0.13], ["N", 0.8333, 1.0, 0.13], ["N", 0.6667, 0.1667, 0.13], ["N", 0.8333, 0.5, 0.13], ["N", 0.0, 0.8333, 0.13], ["N", 1.0, 0.3333, 0.13], ["Ga", 0.1667, 0.6667, 0.1736], ["Ga", 0.3333, 1.0, 0.1736], ["Ga", 0.1667, 0.1667, 0.1736], ["Ga", 0.3333, 0.5, 0.1736], ["Ga", 0.5, 0.8333, 0.1736], ["Ga", 0.5, 0.3333, 0.1736], ["Ga", 0.6667, 0.6667, 0.1736], ["Ga", 0.8333, 1.0, 0.1736], ["Ga", 0.6667, 0.1667, 0.1736], ["Ga", 0.8333, 0.5, 0.1736], ["Ga", 0.0, 0.8333, 0.1736], ["Ga", 1.0, 0.3333, 0.1736], ["N", 0.0, 0.5, 0.1878], ["N", 0.1667, 0.8333, 0.1878], ["N", 0.0, 0.0, 0.1878], ["N", 0.1667, 0.3333, 0.1878], ["N", 0.3333, 0.6667, 0.1878], ["N", 0.3333, 0.1667, 0.1878], ["N", 0.5, 0.5, 0.1878], ["N", 0.6667, 0.8333, 0.1878], ["N", 0.5, 0.0, 0.1878], ["N", 0.6667, 0.3333, 0.1878], ["N", 0.8333, 0.6667, 0.1878], ["N", 0.8333, 0.1667, 0.1878], ["Ga", 0.0, 0.5, 0.2314], ["Ga", 0.1667, 0.8333, 0.2314], ["Ga", 0.0, 0.0, 0.2314], ["Ga", 0.1667, 0.3333, 0.2314], ["Ga", 0.3333, 0.6667, 0.2314], ["Ga", 0.3333, 0.1667, 0.2314], ["Ga", 0.5, 0.5, 0.2314], ["Ga", 0.6667, 0.8333, 0.2314], ["Ga", 0.5, 0.0, 0.2314], ["Ga", 0.6667, 0.3333, 0.2314], ["Ga", 0.8333, 0.6667, 0.2314], ["Ga", 0.8333, 0.1667, 0.2314], ["N", 0.1667, 0.6667, 0.2457], ["N", 0.3333, 1.0, 0.2457], ["N", 0.1667, 0.1667, 0.2457], ["N", 0.3333, 0.5, 0.2457], ["N", 0.5, 0.8333, 0.2457], ["N", 0.5, 0.3333, 0.2457], ["N", 0.6667, 0.6667, 0.2457], ["N", 0.8333, 1.0, 0.2457], ["N", 0.6667, 0.1667, 0.2457], ["N", 0.8333, 0.5, 0.2457], ["N", 0.0, 0.8333, 0.2457], ["N", 1.0, 0.3333, 0.2457], ["H", 0.3333, 1.0, 0.2684], ["H", 0.1667, 0.1667, 0.2684], ["H", 0.3333, 0.5, 0.2684], ["H", 0.5, 0.8333, 0.2684], ["H", 0.6667, 0.6667, 0.2684], ["H", 0.6667, 0.1667, 0.2684], ["H", 0.8333, 0.5, 0.2684], ["H", 0.0, 0.8333, 0.2684], ["H", 1.0, 0.3333, 0.2684], ["N", 0.3495, 0.7664, 0.7627], ["Ti", 0.7651, 0.3844, 0.7232], ["O", 0.2126, 0.1642, 0.7481], ["O", 0.8298, 0.3302, 0.8278], ["O", 0.336, 0.4769, 0.7622], ["O", 0.8679, 0.0198, 0.7585], ["O", 0.0374, 0.1234, 0.9062], ["O", 0.1712, 0.8285, 0.6661], ["O", 0.0668, 0.0325, 0.6669], ["O", 0.1168, 0.7548, 0.7267], ["O", 0.0657, 0.6549, 0.899], ["O", 0.4731, 0.4945, 0.958], ["O", 0.0908, 0.2655, 0.7742], ["Ti", 0.8659, 0.0953, 0.9239], ["O", 0.1862, 0.8869, 0.8491], ["Ti", 0.5318, 0.85, 0.9315], ["O", 0.6645, 0.9684, 0.7099], ["O", 0.3499, 0.6626, 0.6647], ["Ti", 0.1503, 0.1255, 0.9339], ["O", 0.6439, 0.3453, 0.6663], ["O", 0.1987, 0.3129, 0.957], ["Ti", 0.3126, 0.4781, 0.9328], ["O", 0.4389, 0.1507, 0.8468], ["O", 0.6281, 0.7962, 0.9616], ["Ti", 0.5097, 0.3326, 0.6916], ["Ti", 0.8061, 0.9007, 0.8374], ["Ti", 0.6816, 0.6612, 0.6897], ["O", 0.1734, 0.0406, 0.8039], ["O", 0.4788, 0.9662, 0.6623], ["O", 0.2869, 0.3743, 0.9005], ["O", 0.4029, 0.9288, 0.811], ["Ti", 0.4834, 0.7348, 0.8512], ["Al", 0.2294, 0.4125, 0.8661], ["O", 0.3888, 0.8862, 0.7094], ["Al", 0.7372, 0.6282, 0.8662], ["O", 0.6659, 0.3131, 0.9604], ["O", 0.0534, 0.3907, 0.8651], ["Ti", 0.1808, 0.1219, 0.6976], ["O", 0.8965, 0.5748, 0.7223], ["Ti", 0.2906, 0.887, 0.7411], ["N", 0.5215, 0.125, 0.9116], ["Ti", 0.4881, 0.049, 0.8728], ["O", 0.6654, 0.9188, 0.8203], ["Ti", 0.0693, 0.8242, 0.8858], ["O", 0.9614, 0.7957, 0.9191], ["O", 0.0582, 0.1887, 0.7123], ["Ti", 0.6534, 0.303, 0.8336], ["Ti", 0.213, 0.4133, 0.7966], ["O", 0.1445, 0.4921, 0.9225], ["Ti", 0.0097, 0.6759, 0.688], ["O", 0.1771, 0.4483, 0.7142], ["Ti", 0.2463, 0.7189, 0.7986], ["O", 0.847, 0.6803, 0.6685], ["O", 0.3165, 0.1307, 0.9589], ["Ti", 0.0527, 0.8502, 0.8211], ["O", 0.3369, 0.5919, 0.8665], ["O", 0.6353, 0.4976, 0.7107], ["O", 0.8124, 0.1714, 0.9564], ["O", 0.8957, 0.0829, 0.8502], ["Al", 0.3348, 0.9753, 0.681], ["O", 0.2113, 0.0025, 0.9099], ["O", 0.2454, 0.3534, 0.8311], ["O", 0.4667, 0.6646, 0.7124], ["Ti", 0.8641, 0.2263, 0.8565], ["Ti", 0.3552, 0.0086, 0.9357], ["O", 0.9014, 0.8967, 0.8052], ["Al", 0.9803, 0.7142, 0.7551], ["O", 0.4818, 0.8821, 0.8688], ["O", 0.4969, 0.9744, 0.9599], ["O", 0.0048, 0.538, 0.6676], ["N", 0.6974, 0.9501, 0.9129], ["O", 0.3379, 0.8323, 0.9171], ["Ti", 0.8705, 0.6152, 0.9316], ["O", 0.5382, 0.236, 0.7983], ["O", 0.4928, 0.5002, 0.6661], ["Ti", 0.7893, 0.8079, 0.7601], ["O", 0.734, 0.3561, 0.76], ["Ti", 0.7062, 0.2465, 0.9286], ["O", 0.3562, 0.1504, 0.6665], ["N", 0.0947, 0.7549, 0.7907], ["O", 0.6421, 0.7958, 0.6653], ["O", 0.7622, 0.7753, 0.7191], ["Ti", 0.777, 0.0952, 0.7383], ["Al", 0.2037, 0.3229, 0.7379], ["Ti", 0.1912, 0.6898, 0.938], ["O", 0.6524, 0.7218, 0.8539], ["O", 0.9994, 0.5788, 0.9585], ["O", 0.0014, 0.8934, 0.7519], ["Al", 0.5622, 0.1886, 0.7607], ["O", 0.0022, 0.0329, 0.9587], ["Al", 0.4302, 0.6564, 0.7512], ["O", 0.6822, 0.4638, 0.8491], ["Ti", 0.9951, 0.4456, 0.8992], ["O", 0.5546, 0.2365, 0.7209], ["O", 0.4749, 0.6602, 0.9183], ["Ti", 0.5212, 0.8425, 0.6886], ["Ti", 0.3208, 0.504, 0.6859], ["O", 0.3764, 0.0514, 0.765], ["O", 0.2499, 0.0111, 0.7112], ["O", 0.8196, 0.4351, 0.9119], ["Ti", 0.547, 0.8986, 0.7889], ["O", 0.3285, 0.3271, 0.7048], ["N", 0.7672, 0.6358, 0.9613], ["Ti", 0.3615, 0.0697, 0.8087], ["O", 0.8651, 0.2804, 0.7199], ["O", 0.706, 0.6028, 0.9055], ["Al", 0.013, 0.2998, 0.6915], ["O", 0.6652, 0.1627, 0.8599], ["O", 0.2044, 0.8403, 0.9607], ["Ti", 0.0666, 0.0649, 0.771], ["O", 0.3035, 0.6417, 0.961], ["O", 0.4125, 0.7067, 0.8137], ["O", 0.5981, 0.7711, 0.7676], ["N", 0.634, 0.0633, 0.765], ["N", 0.8617, 0.2421, 0.901], ["O", 0.1443, 0.528, 0.8012], ["N", 0.92, 0.7793, 0.8573], ["Ti", 0.627, 0.6439, 0.9386], ["O", 0.8815, 0.2139, 0.6653], ["O", 0.8084, 0.6642, 0.7695], ["O", 0.168, 0.3706, 0.663]]}, "definitions": "The barrier for holes is the channel's valence edge less the insulator's, and that for electrons is the insulator's conduction edge less the channel's. By our own rule, the glass's valence edge passes over one filled level for every 20 anions, which in oxides usually puts it 0.2 to 0.7 eV under the highest, and with nitrogen can put it further. Its conduction edge passes over up to as many empty levels that are spread over fewer than ten atoms.", "run_times": ["r²SCAN and HSE06 on the channel's crystal (4 atoms): 11 s on 16 vCPUs (Intel Xeon).", "melt, quench and vibrations of the glass with PET-MAD, 6 runs (112 atoms): 1,138 to 1,196 s each on 4 vCPUs (Intel Xeon).", "r²SCAN relaxation of the glass in the DFT code, 6 runs (112 atoms): 337 to 763 s each on 16 vCPUs (AMD EPYC, Intel Xeon).", "levels of the glass in the DFT code, once with HSE06 and twice with dielectric-dependent PBE0, 6 runs (112 atoms): 339 to 1,018 s each on 16 vCPUs (AMD EPYC).", "melt and quench of the insulator on the channel with PET-MAD, 10 runs (289 atoms): 732 to 1,384 s each on 16 vCPUs (AMD EPYC, Intel Xeon).", "r²SCAN relaxation of the stack in the DFT code, 10 runs (379 atoms): 357 to 1,357 s each on 16 vCPUs (AMD EPYC, Intel Xeon)."]}